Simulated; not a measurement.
{"formula": "BN", "crystal": "cubic BN", "space_group": "F-43m", "property": "how much a point defect lowers the lattice thermal conductivity", "of": {"defect": "Zn on B's site", "site": "4a (0, 0, 0)", "charge": -1, "unpaired_electrons": 0, "guest's_distance_from_that_site_in_r²SCAN_Å": 0.0, "masses_amu": {"Zn": 65.4, "B": 10.8}, "1e20_per_cm3_as_percent_of_the_atoms": 0.059}, "series": ["Defects on B's site in cubic BN, at a charge of −1, as scatterers of heat", "Zn on B's site in cubic BN, at each charge, as a scatterer of heat", "Zn on B's site in different crystals, at a charge of −1, as a scatterer of heat"], "method": {"programs": "VASP 6.6.1 for the forces, phono3py 4.13 for three-phonon scattering and the Boltzmann equation, FourPhonon 1.3 for four-phonon scattering, and our own scripts for the sum over the three lowest branches, isotope scattering (by Tamura's formula), relaxations, force constants and T-matrix", "steps": ["The defect's spin and starting structure were taken from a separate search of ours in VASP, among several structures.", "It was relaxed in r²SCAN in supercells of 64 and 216 sites, and from r²SCAN's structure in HSE06 and in PBEsol in 64, each at that method's own lattice constants, in a uniform background charge. Since one k-point can distort a defect in the small supercell, r²SCAN relaxed it there with 4 symmetric ones, and the force that one alone then leaves was taken out of the other two methods' relaxations. Its distances and stretching constants are given for the large supercell in r²SCAN, and for the small one in the other two.", "In each of those, force constants were calculated for the guest and its first neighbours, and for any far-moved or spin-bearing atoms and their neighbours, by moves of ±0.02 Å, with symmetry used for equivalent atoms. In r²SCAN's small supercell that was done for the nearest 17 atoms, out to about the second neighbours, and every method takes the outer ones' part from there. HSE06 and PBEsol take the change from the small supercell to the large one from r²SCAN. Further out, to about 7 Å, the change in the force constants comes from the defect's strain and the pure crystal's third-order constants.", "Each phonon's rate of scattering is the T-matrix's, which holds to all orders for one defect in an endless crystal (after Mingo and others, 2010). It's averaged over the defect's orientations, multiplied by the concentration, and added to the phonon's other rates. A rate that is given for a frequency is a weighted mean over the phonons within about 12% of it, each scaled to it as the fourth power (or within about 20% and as the square, for the pure crystal's). So near a sharp resonance it can be far from the rate at that very frequency. Mass and bonds interfere, so their separate parts don't add up to the whole. A resonance here is a frequency at which one scattering channel's phase shift rises through an odd multiple of π/2, where that channel scatters as strongly as it can. It may be sharp or very broad, and is counted only if the shift goes on by at least 0.1π before it falls back. The shifts are found with the crystal's spectrum smoothed over about 0.2% of its highest frequency, so a resonance that needs a sharper feature of that spectrum, such as a flat band's edge, isn't counted. In 200 tests on coarser grids of frequencies and wavevectors, 96% gave the same result within 3%. In the others the lowest resonance moved by up to 60%, or was found on only one grid.", "The pure crystal was relaxed in each method, at 0 K and with no thermal expansion. HSE06's was relaxed in r²SCAN with the hybrid's change in the forces and stress added, as found in a supercell of 64 atoms.", "Its harmonic force constants come from moving each atom by ±0.02 Å, in r²SCAN in a supercell of 216 atoms. HSE06's and PBEsol's are those, plus the method's own difference from r²SCAN in 64 atoms. Each supercell has one k-point, away from Γ, and a cutoff of 420 eV. The dipoles' long-range part has VASP's Born charges in PBEsol, and the electronic permittivity in r²SCAN from our DFT code. It's multiplied by 0.97 in HSE06 and 0.83 in PBEsol, as fitted to their distant force constants.", "Its third- and fourth-order constants were fitted to the forces in small, randomly shaken supercells, in r²SCAN and in PBEsol. HSE06 has no fit of its own. It takes r²SCAN's, with the third order multiplied by 1.06, the ratio of the two methods' cubic forces in one shaken supercell.", "The conductivity is the lattice's alone, with three-phonon, four-phonon and natural isotope scattering, and is a mean over directions unless one is named. Relaxation times were summed over a mesh of 29,791 wavevectors, except in the three lowest branches, which our own script summed over 6,000 distinct ones that crowd towards Γ. There the three- and four-phonon rates are interpolated, with the three-phonon ones near Γ calculated on meshes two and four times as fine. For longer waves than were calculated, both are taken to fall as the square of the frequency. What the full solution of the Boltzmann equation adds to the relaxation times' result was taken from a mesh of 9,261 wavevectors, and the tunnelling between branches was added."], "known_error": "This method missed our pass mark against measurements at 300 K. For 11 impurities that give few free carriers, r²SCAN's added thermal resistivity is typically off by a factor of 1.6, either way, where the mark was 1.5. The worst three are off by 2.5 to 3, and the conductivity itself typically by 22%. Of 21 pairs of their samples that differ clearly, 15 are in the right order. A twelfth impurity gave no result. It's much worse for dopants that give free carriers. For five in Si, 3C-SiC and GaN, the measured added resistivity is typically four times r²SCAN's, and can be far more, probably because the carriers' own scattering is left out. So these values aren't those of a crystal with that many free carriers. The change in the force constants is cut off beyond the nearest atoms, in every method alike. Against r²SCAN's own forces for a frozen sound wave, on ten dopants, that put the bonds' part of the scattering off by about 10% in the middle of the acoustic band, and by a typical factor of 1.5 (2.7 at worst) at the lowest frequencies tested, either way. Against published calculations of 12 defects, r²SCAN's added resistivity is within 40% for nine. For three shallow dopants it's about two to four times smaller than theirs, which we haven't explained."}, "results": {"r²SCAN": {"mean_conductivity_at_300_K_without_free_carriers_W_per_m_K": {"pure": 788, "1e17 per cm³": 784, "1e18 per cm³": 757, "1e19 per cm³": 631, "1e20 per cm³": 329, "1e21 per cm³": 101}, "defects_per_cm3_that_lower_it_by": {"a tenth": 3.4e+18, "half": 6.4e+19}, "with_1e20_defects_per_cm3": {"fall_at_300_K_percent": 58, "added_thermal_resistivity_at_300_K_m_K_per_kW": 1.8, "conductivity_at_300_K_with_part_of_the_scattering_W_per_m_K": {"the change of mass alone": 344, "the change of the bonds alone": 471}, "other_conductivities_W_per_m_K": {"at 200 K": {"pure": 1530, "with_defects": 474}, "at 400 K": {"pure": 588, "with_defects": 294}, "at 600 K": {"pure": 414, "with_defects": 251}, "with boundaries that limit free paths to 20 nm, at 300 K": {"pure": 67.5, "with_defects": 56.1}, "with boundaries that limit free paths to 100 nm, at 300 K": {"pure": 216, "with_defects": 135}, "with boundaries that limit free paths to 1000 nm, at 300 K": {"pure": 535, "with_defects": 228}}, "below_which_half_of_the_heat_is_carried_by_relaxation_times_at_300_K": {"frequency_THz": {"pure": 11}, "free_path_nm": {"pure": 270}}, "mean_scattering_rates_of_phonons_at_300_K_per_ns": {"3 THz": {"by_the_defects": 0.72, "by_their_mass_alone": 0.52, "by_their_bonds_alone": 0.062, "in_the_pure_crystal": 5.4}, "4 THz": {"by_the_defects": 3.5, "by_their_mass_alone": 2.1, "by_their_bonds_alone": 0.21, "in_the_pure_crystal": 9.0}, "6 THz": {"by_the_defects": 140, "by_their_mass_alone": 22, "by_their_bonds_alone": 1.2, "in_the_pure_crystal": 19}, "8 THz": {"by_the_defects": 280, "by_their_mass_alone": 280, "by_their_bonds_alone": 5.5, "in_the_pure_crystal": 27}, "12 THz": {"by_the_defects": 67, "by_their_mass_alone": 120, "by_their_bonds_alone": 94, "in_the_pure_crystal": 39}, "16 THz": {"by_the_defects": 98, "by_their_mass_alone": 65, "by_their_bonds_alone": 120, "in_the_pure_crystal": 69}}}, "lowest_resonance": {"frequency_THz": 7.0}, "the_guest's_neighbours": [{"to": "4 N", "distance_Å": 1.82, "stretching_constant_eV_per_Å2": 18.6}], "B's_neighbours_in_the_pure_crystal": [{"to": "4 N", "distance_Å": 1.56, "stretching_constant_eV_per_Å2": 9.3}], "principal_stiffnesses_against_moving_that_atom_alone_eV_per_Å2": {"Zn": [30.1, 30.1, 30.1], "B in the pure crystal": [33.1, 33.1, 33.1]}}, "HSE06": {"mean_conductivity_at_300_K_without_free_carriers_W_per_m_K": {"pure": 879, "1e17 per cm³": 874, "1e18 per cm³": 840, "1e19 per cm³": 692, "1e20 per cm³": 356, "1e21 per cm³": 111}, "defects_per_cm3_that_lower_it_by": {"a tenth": 3.1e+18, "half": 5.9e+19}, "with_1e20_defects_per_cm3": {"fall_at_300_K_percent": 60, "added_thermal_resistivity_at_300_K_m_K_per_kW": 1.7, "conductivity_at_300_K_with_part_of_the_scattering_W_per_m_K": {"the change of mass alone": 371, "the change of the bonds alone": 519}, "other_conductivities_W_per_m_K": {"at 200 K": {"pure": 1720, "with_defects": 520}, "at 400 K": {"pure": 651, "with_defects": 317}, "at 600 K": {"pure": 460, "with_defects": 272}, "with boundaries that limit free paths to 20 nm, at 300 K": {"pure": 69.4, "with_defects": 57.8}, "with boundaries that limit free paths to 100 nm, at 300 K": {"pure": 226, "with_defects": 141}, "with boundaries that limit free paths to 1000 nm, at 300 K": {"pure": 579, "with_defects": 240}}, "below_which_half_of_the_heat_is_carried_by_relaxation_times_at_300_K": {"frequency_THz": {"pure": 11}, "free_path_nm": {"pure": 310}}, "mean_scattering_rates_of_phonons_at_300_K_per_ns": {"3 THz": {"by_the_defects": 0.69, "by_their_mass_alone": 0.5, "by_their_bonds_alone": 0.063, "in_the_pure_crystal": 4.7}, "4 THz": {"by_the_defects": 3.3, "by_their_mass_alone": 1.9, "by_their_bonds_alone": 0.21, "in_the_pure_crystal": 8.4}, "6 THz": {"by_the_defects": 140, "by_their_mass_alone": 20, "by_their_bonds_alone": 1.2, "in_the_pure_crystal": 16}, "8 THz": {"by_the_defects": 290, "by_their_mass_alone": 240, "by_their_bonds_alone": 5.5, "in_the_pure_crystal": 23}, "12 THz": {"by_the_defects": 66, "by_their_mass_alone": 130, "by_their_bonds_alone": 96, "in_the_pure_crystal": 35}, "16 THz": {"by_the_defects": 97, "by_their_mass_alone": 67, "by_their_bonds_alone": 120, "in_the_pure_crystal": 65}}}, "lowest_resonance": {"frequency_THz": 7.0}, "the_guest's_neighbours": [{"to": "4 N", "distance_Å": 1.81, "stretching_constant_eV_per_Å2": 19.9}], "B's_neighbours_in_the_pure_crystal": [{"to": "4 N", "distance_Å": 1.56, "stretching_constant_eV_per_Å2": 10.5}], "principal_stiffnesses_against_moving_that_atom_alone_eV_per_Å2": {"Zn": [30.5, 30.5, 30.5], "B in the pure crystal": [34.8, 34.8, 34.8]}}, "PBEsol": {"mean_conductivity_at_300_K_without_free_carriers_W_per_m_K": {"pure": 844, "1e17 per cm³": 839, "1e18 per cm³": 808, "1e19 per cm³": 668, "1e20 per cm³": 345, "1e21 per cm³": 107}, "defects_per_cm3_that_lower_it_by": {"a tenth": 3.1e+18, "half": 6e+19}, "with_1e20_defects_per_cm3": {"fall_at_300_K_percent": 59, "added_thermal_resistivity_at_300_K_m_K_per_kW": 1.7, "conductivity_at_300_K_with_part_of_the_scattering_W_per_m_K": {"the change of mass alone": 358, "the change of the bonds alone": 506}, "other_conductivities_W_per_m_K": {"at 200 K": {"pure": 1640, "with_defects": 502}, "at 400 K": {"pure": 626, "with_defects": 306}, "at 600 K": {"pure": 436, "with_defects": 260}, "with boundaries that limit free paths to 20 nm, at 300 K": {"pure": 69.5, "with_defects": 57.7}, "with boundaries that limit free paths to 100 nm, at 300 K": {"pure": 225, "with_defects": 140}, "with boundaries that limit free paths to 1000 nm, at 300 K": {"pure": 566, "with_defects": 237}}, "below_which_half_of_the_heat_is_carried_by_relaxation_times_at_300_K": {"frequency_THz": {"pure": 11}, "free_path_nm": {"pure": 290}}, "mean_scattering_rates_of_phonons_at_300_K_per_ns": {"3 THz": {"by_the_defects": 0.77, "by_their_mass_alone": 0.55, "by_their_bonds_alone": 0.061, "in_the_pure_crystal": 5.2}, "4 THz": {"by_the_defects": 3.8, "by_their_mass_alone": 2.2, "by_their_bonds_alone": 0.2, "in_the_pure_crystal": 9.2}, "6 THz": {"by_the_defects": 190, "by_their_mass_alone": 24, "by_their_bonds_alone": 1.2, "in_the_pure_crystal": 17}, "8 THz": {"by_the_defects": 220, "by_their_mass_alone": 300, "by_their_bonds_alone": 5.7, "in_the_pure_crystal": 23}, "12 THz": {"by_the_defects": 65, "by_their_mass_alone": 110, "by_their_bonds_alone": 100, "in_the_pure_crystal": 37}, "16 THz": {"by_the_defects": 97, "by_their_mass_alone": 68, "by_their_bonds_alone": 120, "in_the_pure_crystal": 69}}}, "lowest_resonance": {"frequency_THz": 6.8}, "the_guest's_neighbours": [{"to": "4 N", "distance_Å": 1.81, "stretching_constant_eV_per_Å2": 19.0}], "B's_neighbours_in_the_pure_crystal": [{"to": "4 N", "distance_Å": 1.56, "stretching_constant_eV_per_Å2": 10.0}], "principal_stiffnesses_against_moving_that_atom_alone_eV_per_Å2": {"Zn": [29.2, 29.2, 29.2], "B in the pure crystal": [33.0, 33.0, 33.0]}}}, "agreement": "At 300 K, 1e20 of these defects per cm³ lower the mean conductivity by 58% in r²SCAN, 60% in HSE06 and 59% in PBEsol. So the methods agree closely on the added resistivity, whose largest value is 1.06 times the smallest. Beside that of the B that it replaces, the guest's mean stiffness is 9% lower in r²SCAN, 12% lower in HSE06 and 12% lower in PBEsol. In every method the change of mass alone scatters more than that of the bonds. The lowest resonance is at 7.0 THz in r²SCAN, 7.0 THz in HSE06 and 6.8 THz in PBEsol.", "structure": {"host": {"cell_in_Å": {"r²SCAN": {"a": 3.613}, "HSE06": {"a": 3.597}, "PBEsol": {"a": 3.607}}, "sites_in_r²SCAN": [["B", "4a", 0.0, 0.0, 0.0], ["N", "4c", 0.25, 0.25, 0.25]], "starting_structure": "a measured one from the Crystallography Open Database"}, "the_guest's_place_in_r²SCAN_as_fractions_of_the_cell": [0.0, 0.0, 0.0], "nearby_atoms_in_r²SCAN_in_Å_from_the_guest_with_x_along_a_and_y_in_the_plane_of_a_and_b": [["Zn", 0.0, 0.0, 0.0], ["N", 1.05, 1.05, 1.05], ["N", -1.05, -1.05, 1.05], ["N", -1.05, 1.05, -1.05], ["N", 1.05, -1.05, -1.05], ["B", 1.83, 1.83, 0.03], ["B", -1.83, -1.83, 0.03], ["B", -1.83, 0.03, -1.83], ["B", -0.03, 1.83, -1.83], ["B", 1.83, 0.03, 1.83], ["B", -0.03, -1.83, 1.83], ["B", 1.83, -1.83, -0.03], ["B", 0.03, -1.83, -1.83], ["B", 1.83, -0.03, -1.83], ["B", -1.83, 1.83, -0.03], ["B", -1.83, -0.03, 1.83], ["B", 0.03, 1.83, 1.83]]}, "notes": {"on all the methods": ["These values are for this defect alone, spread at random, with no clusters or precipitates. The higher concentrations may be far more than the crystal can dissolve.", "A charged defect comes with free carriers or with other defects that balance its charge, and their own scattering is left out, as is any heat that carriers conduct. For a shallow dopant, the free carriers can scatter more than the dopant does.", "The charge's pull on the ions is included only within the supercell. In 16 tests in r²SCAN, carrying it on to 11 Å by Coulomb's law typically raised the added resistivity by about 10% (from −4 to +21%), so it's probably a little low here, unless other charges screen that pull. The rates at the lowest frequencies typically rose by half, and at most nearly threefold, while some others fell. In 56 more tests it moved the lowest resonance by over 10% in about a tenth, and at most by a factor of two.", "Spin–orbit coupling is left out.", "In r²SCAN, the added resistivity at 1e20 per cm³ changes by 1.7% without the finest mesh of wavevectors, by relaxation times, and by 1% if the second neighbours' own force constants come from the strain alone.", "The pure crystal's own force constants and scattering rates were calculated once beforehand, in 86 core-hours, which the runs below leave out.", "VASP prints its BRMIX warning once in a charged cell's first, rough run, since that starts from neutral atoms' density. That one is harmless."]}, "run_times": ["r²SCAN relaxation in VASP (64 atoms): 276 s on 32 vCPUs (AMD EPYC).", "r²SCAN relaxation in VASP, 2 runs (64 to 216 atoms): 98 to 1,430 s each on 16 vCPUs (AMD EPYC).", "r²SCAN force constants in VASP, 2 runs (64 to 216 atoms): 320 to 2,413 s each on 16 vCPUs (AMD EPYC).", "the change in the force constants, and the supercell's stability, 4 runs: 2 to 3 s each on 4 vCPUs (AMD EPYC, Intel Xeon).", "the T-matrix, and the Boltzmann equation in phono3py, 3 runs: 295 to 439 s each on 16 vCPUs (AMD EPYC, Intel Xeon).", "the scattering's phase shifts, for any resonances, 3 runs: 55 to 89 s each on 16 vCPUs (AMD EPYC, Intel Xeon).", "HSE06 relaxation in VASP (64 atoms): 144 s on 16 vCPUs (AMD EPYC).", "HSE06 force constants in VASP (64 atoms): 538 s on 16 vCPUs (Intel Xeon).", "PBEsol relaxation in VASP (64 atoms): 24 s on 16 vCPUs (Intel Xeon).", "PBEsol force constants in VASP (64 atoms): 103 s on 16 vCPUs (AMD EPYC)."]}